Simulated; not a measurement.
{"formula": "C5H7CdCl2N3O3", "space_group": "P-1", "property": "relaxed structure and formation energy", "method": {"name": "r²SCAN+rVV10", "program": "dft", "known_error": "On molecular and organic crystals with hydrogen in our tests, none with a Hubbard U, it put 14 formation energies 0.1 eV per atom below their measured enthalpies, and made volumes 5% too small, on average. Its competing phases and elements may have used any of our builds. Put on one zero, their energies agreed within 0.13 meV per atom in nine of ten, but about one magnetic run in fifty ended in another state."}, "notes": ["The hull is built from a list of measured and predicted phases of these elements, in the same method. Most of those were relaxed by a learned potential and then loosely by DFT, which in a few left the potential's cell as it was.", "The formation energy leaves out zero-point energy, which matters with so much hydrogen, and in our tests those of compounds rich in N–H bonds lay 0.06 to 0.19 eV per atom below their measured enthalpies.", "An organic compound can lie far above the hull and still keep, since its bonds change only over high barriers.", "The groups are judged by their atoms' distances, and leave out bonds to metals.", "A label such as C1 counts that element's sites, in the structure's order.", "The formation energy is relative to hcp Cd, graphite, O₂ molecules, N₂ molecules, H₂ molecules and Cl₂ molecules.", "Our list of phases has no other structure of this formula, so none was compared.", "The gap in r²SCAN+rVV10 is typically 20 to 30% too narrow, by our tests."], "structure": {"cell": {"a": 6.891, "b": 7.599, "c": 9.967, "alpha": 98.16, "beta": 98.75, "gamma": 110.4}, "sites": [["Cd", "2i", 0.2297, 0.0104, 0.4208], ["C", "2i", 0.1618, 0.9299, 0.1012], ["C", "2i", 0.3099, 0.5438, 0.7732], ["C", "2i", 0.3476, 0.1202, 0.1425], ["C", "2i", 0.4148, 0.6323, 0.6798], ["C", "2i", 0.4497, 0.2105, 0.0417], ["O", "2i", 0.0722, 0.8623, 0.1935], ["O", "2i", 0.1109, 0.8505, 0.9744], ["O", "2i", 0.2155, 0.4689, 0.1038], ["N", "2i", 0.3782, 0.6247, 0.9087], ["N", "2i", 0.3883, 0.1424, 0.9061], ["N", "2i", 0.4181, 0.2007, 0.2755], ["H", "2i", 0.0834, 0.3503, 0.0753], ["H", "2i", 0.1719, 0.4107, 0.7445], ["H", "2i", 0.2181, 0.5409, 0.1927], ["H", "2i", 0.2562, 0.0201, 0.873], ["H", "2i", 0.2975, 0.5599, 0.9829], ["H", "2i", 0.3631, 0.5734, 0.5695], ["H", "2i", 0.4621, 0.209, 0.8359], ["Cl", "2i", -0.0054, 0.2132, 0.4419], ["Cl", "2i", 0.45, 0.7816, 0.3768]], "relaxed_in": "r²SCAN+rVV10", "before_relaxation": {"source": "a measured one from the Crystallography Open Database", "space_group": "P-1", "cell": {"a": 6.945, "b": 7.833, "c": 9.992, "alpha": 98.68, "beta": 97.36, "gamma": 111.72}, "sites": [["Cd", "2i", 0.2333, 0.0112, 0.4228], ["C", "2i", 0.1623, 0.9311, 0.1033], ["C", "2i", 0.3061, 0.5472, 0.7763], ["C", "2i", 0.3506, 0.1202, 0.1426], ["C", "2i", 0.4068, 0.6351, 0.6821], ["C", "2i", 0.4508, 0.2104, 0.0403], ["O", "2i", 0.0761, 0.8665, 0.1975], ["O", "2i", 0.1091, 0.8536, 0.9773], ["O", "2i", 0.214, 0.4684, 0.1087], ["N", "2i", 0.378, 0.6263, 0.9115], ["N", "2i", 0.3868, 0.1422, 0.9055], ["N", "2i", 0.4234, 0.198, 0.2753], ["H", "2i", 0.105, 0.373, 0.083], ["H", "2i", 0.1887, 0.4336, 0.7473], ["H", "2i", 0.21, 0.525, 0.186], ["H", "2i", 0.2779, 0.0383, 0.8743], ["H", "2i", 0.3121, 0.5705, 0.97], ["H", "2i", 0.3592, 0.5805, 0.5883], ["H", "2i", 0.4542, 0.2018, 0.8491], ["Cl", "2i", 0.0045, 0.2093, 0.4466], ["Cl", "2i", 0.4486, 0.7866, 0.3795]]}}, "values": {"formation_energy_eV_per_atom": -0.6, "energy_above_hull_meV_per_atom": 142, "cohesive_energy_eV_per_atom": 4.49, "band_gap_eV": 2.44, "gap_is_direct": false, "least_direct_gap_eV": 2.47, "density_g_per_cm3": 2.39, "volume_Å3_per_atom": 11.25, "magnetic_order": "none", "covalent_groups_of_non_metals_per_formula_unit": {"C5H5N3O2": 1, "H2O": 1}, "dimensions_of_bonding": 1, "is_polar": false, "nearest_neighbours_Å": {"O–H": 0.97, "N–H": 1.02, "C–H": 1.08, "C–O": 1.26, "C–N": 1.32, "Cd–O": 2.29, "H–Cl": 2.3, "Cd–Cl": 2.57}, "neighbours": {"Cd": "1 O at 2.29 Å, 1 N at 2.39 Å and 4 Cl at 2.57 to 2.71 Å [CdONCl₄ octahedron, angles 71 to 104°]", "C1": "2 O at 1.26 Å (125° apart) and 1 C at 1.51 Å", "C2 and C4": "1 H at 1.08 Å, 1 N at 1.34 Å and 1 C at 1.37 Å (N–C–C 119 to 120°)", "C3": "1 N at 1.32 Å and 2 C at 1.43 and 1.51 Å", "C5": "2 N at 1.32 and 1.35 Å and 1 C at 1.43 Å", "O1": "1 C at 1.26 Å and 1 Cd at 2.29 Å (C–O–Cd 118°)", "O2": "1 C at 1.26 Å", "O3": "2 H at 0.97 and 1.00 Å (110° apart)", "N1": "1 H at 1.07 Å and 2 C at 1.34 and 1.35 Å (C–N–C 123°)", "N2": "2 H at 1.02 Å (120° apart) and 1 C at 1.32 Å", "N3": "2 C at 1.32 and 1.34 Å (122° apart) and 1 Cd at 2.39 Å", "H1": "1 O at 1.00 Å, facing 1 O at 1.59 Å (O–H···O 174°)", "H2 and H6": "1 C at 1.08 Å", "H3": "1 O at 0.97 Å, facing 1 Cl at 2.32 Å (O–H···Cl 141°)", "H4": "1 N at 1.02 Å, facing 1 O at 1.86 Å (N–H···O 130°)", "H5": "1 N at 1.07 Å, facing 1 O at 1.56 Å (N–H···O 171°)", "H7": "1 N at 1.02 Å, facing 1 Cl at 2.30 Å (N–H···Cl 154°)", "Cl1": "2 Cd at 2.57 and 2.61 Å (92° apart)", "Cl2": "2 H at 2.30 and 2.32 Å (bonded to other atoms) and 2 Cd at 2.60 and 2.71 Å (Cd–Cl–Cd 94°)"}, "shortest_distances_of_other_pairs_Å": {"Cd–Cd": 3.71}, "lowest_mixture_of_other_formulas": [{"formula": "NH4Cl", "space_group": "P-43m", "share_of_atoms": 0.4, "formation_energy_eV_per_atom": -0.706, "structure_is_from": "the Materials Project"}, {"formula": "CdCO3", "space_group": "R-3c", "share_of_atoms": 0.191, "formation_energy_eV_per_atom": -1.547, "structure_is_from": "the Materials Project"}, {"formula": "C", "share_of_atoms": 0.171}, {"formula": "C3H3O3N3", "space_group": "C2/c", "share_of_atoms": 0.114, "formation_energy_eV_per_atom": -0.711, "structure_is_from": "the Materials Project"}, {"formula": "NH4CdCl3", "space_group": "Pnma", "share_of_atoms": 0.086, "formation_energy_eV_per_atom": -0.954, "structure_is_from": "the Materials Project"}, {"formula": "N2", "space_group": "P4_2/mnm", "share_of_atoms": 0.038, "formation_energy_eV_per_atom": -0.047, "structure_is_from": "the Materials Project"}], "energy_above_that_mixture_meV_per_atom": 142}, "measured": ["Measured at 150 K: a = 6.945 Å, b = 7.833 Å, c = 9.992 Å, α = 98.68°, β = 97.36° and γ = 111.72° (Bouchene and Bouacida, Acta Crystallographica C, 2019; COD 2021441). The relaxed volume is 3.4% smaller. In the measured cell, the relaxed fractional coordinates put every atom but H within 0.10 Å of its measured place, and every H within 0.20 Å. A measured place of H is often rough, above all where it was found with X-rays, which hardly see H and put it too near the atom that it is bonded to.", "Measured: volume 11.65 Å³/atom (150 K, diffraction)."], "notes_on_the_results": {"notes": ["DFT reaches this structure both by itself and after a learned potential has taken the relaxation's first steps. No distortion of lower symmetry was looked for, except any that an order of spins or orbitals brings, so the crystal may be unstable against one.", "Through its 1 O, 1 N and 4 Cl, Cd shares edges with 2 Cd. That count leaves out C.", "The strongest bonds, judged by their lengths, form chains and separate H₂O groups, and the shortest contact between those is O–H at 1.56 Å. Between atoms other than H it is O–O at 2.59 Å.", "The relaxed crystal is itself among the listed phases, and the Materials Project or the COD lists a sample in its space group.", "No moments survive from a start with parallel spins.", "The band gap is indirect, from a point near k = (0.33, −0.33, 0.17) to a point near k = (0.29, 0.18, −0.03). The least direct gap lies at the zone-boundary point k = (0, 0.5, −0.5). Here k is in the reciprocal axes of the conventional cell."]}, "run_times": {"relaxation_and_ground_state": ["The learned potential PET-MAD, first guess at the structure, which DFT may not use (42 atoms): 34 s on 4 vCPUs (AMD EPYC).", "r²SCAN+rVV10 single point, 2 runs (42 atoms, 24 k-points, spin-polarised): 12 to 18 s each on 16 vCPUs (AMD EPYC).", "r²SCAN+rVV10 relaxation, 5 runs (42 atoms): from 9 s (24 k-points, 2 steps) to 41 s (24 k-points, 14 steps) on 16 vCPUs (AMD EPYC), summing to 1.9 min.", "r²SCAN+rVV10 single point with band energies, 3 runs (42 atoms, 24 k-points): from 12 s (bands at 45 k-points) to 20 s (bands at 74 k-points) on 16 vCPUs (AMD EPYC), summing to 52 s.", "Together these used 55 vCPU-minutes."]}}